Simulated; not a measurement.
{"formula": "Rb3Au2TlSb2", "space_group": "Pm", "property": "spin–orbit splittings at the band edges", "method": {"name": "r²SCAN with spin–orbit coupling", "program": "dft", "known_error": "In our tests on 11 semiconductors with no atom heavier than tellurium, r²SCAN's split-off energies were typically 5% under the measured ones (in Carrier and Wei, arXiv:cond-mat/0403409), while its gaps are usually too narrow, and its spin splittings have had only one test against measurement (Sakano et al., arXiv:1205.3005)."}, "notes": ["The bands, and so the gap, were made self-consistent with spin–orbit coupling, with no atom moved.", "Coordinates of k are in the reciprocal axes of the conventional cell.", "The remaining notes are on the crystal's structure and ground state.", "Without spin–orbit coupling, a narrow gap in r²SCAN+rVV10 of a compound of Sb, Te, Hg or Tl can be too wide as well as too narrow."], "caution": "Some of these results are doubtful; see the notes after them.", "values": {"r²SCAN_gap_without_the_coupling_eV": 0.28, "r²SCAN_gap_with_the_coupling_eV": 0.17, "valence_top_at": "near k = (0.47, 0.5, −0.49)", "conduction_bottom_at": "near k = (0.03, 0, −0.02)", "valence_spin_splitting_meV": 24, "valence_spin_splitting_coefficient_α_eV_Å": 0.4, "conduction_spin_splitting_meV": 31, "conduction_spin_splitting_coefficient_α_eV_Å": 0.5}, "structure": {"cell": {"a": 6.277, "b": 6.764, "c": 6.924, "beta": 110.29}, "sites": [["Rb", "1a", 0, 0, 0], ["Rb", "1a", 0.3733, 0, 0.6933], ["Rb", "1b", 0.0443, 0.5, 0.3027], ["Au", "2c", 0.5138, 0.2663, 0.1763], ["Tl", "1b", 0.6845, 0.5, 0.6156], ["Sb", "1a", 0.7734, 0, 0.4279], ["Sb", "1b", 0.269, 0.5, 0.8694]], "relaxed_in": "r²SCAN+rVV10", "starting_structure": "a calculated one from the Open Quantum Materials Database"}, "ground_state": {"method": "r²SCAN+rVV10", "program": "dft", "energy_above_hull_meV_per_atom": 42, "magnetic_order": "none"}, "notes_on_the_results": {"notes": ["In so narrow a gap the coupling may have inverted the bands, which this calculation doesn't check.", "Without the coupling, neither edge is a threefold level that lies clear of the other bands, so no split-off energy is given.", "Spins at the valence edge: the band's two branches lie 24 meV apart. The edge lies 0.031 Å⁻¹ from the zone-boundary point k = (0.5, 0.5, −0.5), where time reversal makes them meet, and 6.2 meV higher than the band there. Near that point they part by 2αk, with a linear coefficient α of 0.40 eV Å roughly along [3 0 1], 0.12 along [0 1 0], and next to nothing at right angles to both. The spins keep mostly to one axis, along [0 1 0]. Their component along it makes up 92% of their squared length, with each direction of k weighted by its splitting squared. Rashba's pattern makes up 77% of the spins' squared length, with the same weights.", "Spins at the conduction edge: the band's two branches lie 31 meV apart. The edge lies 0.032 Å⁻¹ from Γ, where time reversal makes them meet, and 7.0 meV lower than the band there. Near Γ they part by 2αk, with a linear coefficient α of 0.50 eV Å roughly along [1 0 0], 0.26 along [0 1 0], and next to nothing at right angles to both. The spins turn the opposite way to k as k goes round the point, in Dresselhaus's pattern. Their component along any one axis makes up at most 78% of their squared length, with each direction of k weighted by its splitting squared. Rashba's pattern makes up 9% of the spins' squared length, with the same weights."]}, "run_times": {"this_property": ["r²SCAN single point, 2 runs (8 atoms): 13 s (36 k-points) and 42 s (150 k-points) on 4 vCPUs (Intel Xeon).", "r²SCAN single point with band energies (8 atoms, 80 k-points, bands at 126 k-points): 31 s on 16 vCPUs (Intel Xeon).", "r²SCAN single point with band energies (8 atoms, 80 k-points, bands at 10 k-points): 31 s on 4 vCPUs (Intel Xeon).", "r²SCAN+SOC single point with band energies (8 atoms, 48 k-points, with a search for the band edges over many further k-points): 36 s on 16 vCPUs (AMD EPYC).", "Together these used 24 vCPU-minutes."]}}